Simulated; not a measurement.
{"formula": "Pb2SnF8", "space_group": "C2/m", "property": "Mössbauer parameters", "of": {"nucleus": "119Sn"}, "method": {"name": "r²SCAN", "program": "dft", "known_error": "In our tests its isomer shifts missed 27 measured ones by 0.12 mm/s on average, and its splittings were typically a quarter off, and too large for tin(II)."}, "notes": ["The parameters are for atoms at rest. Velocities are for the γ ray of 23.87 keV. The splitting has the sign of eQVzz, for the excited level's tabulated quadrupole moment Q of −132 mb (Stone, IAEA, INDC(NDS)-0833, 2021).", "The isomer shift is against CaSnO₃ or SnO₂, from the density at the nucleus by a straight line that is fitted to the measured shifts of 27 sites. How well it ranks similar crystals hasn't been tested.", "Spin–orbit coupling is left out, which can move the gradients at and beside Pb and Sn. In our tests it moved some heavy elements' by next to nothing, and Bi's in Bi₂Se₃ by over half.", "The remaining notes are on the crystal's structure and ground state.", "Without spin–orbit coupling, the gap in r²SCAN of a halide of Tl or Pb is typically about 10% too narrow.", "With spin–orbit coupling a gap in r²SCAN is usually too narrow, so it needn't be nearer the real one than the gap without."], "structure": {"cell": {"a": 10.485, "b": 7.709, "c": 4.792, "beta": 108.77}, "sites": [["Pb", "4i", 0.3437, 0, 0.6556], ["Sn", "2a", 0, 0, 0], ["F", "4i", 0.1199, 0, 0.7632], ["F", "4i", 0.4184, 0, 0.1841], ["F", "8j", 0.1187, 0.1814, 0.2495]], "relaxed_in": "r²SCAN", "starting_structure": "a calculated one from the Alexandria database"}, "values": {"sites": {"Sn": {"isomer_shift_mm_per_s": -0.26, "quadrupole_splitting_mm_per_s": 0.62, "Vzz_1e21_V_per_m2": -7.5, "asymmetry": 0.0, "Vzz_axis": "towards a neighbouring F"}}}, "ground_state": {"method": "r²SCAN", "program": "dft", "energy_above_hull_meV_per_atom": 0, "magnetic_order": "none"}, "notes_on_the_results": {"notes": ["By Löwdin's projections, Sn's valence shell holds 0.72 s and 1.21 p electrons, of which the p orbital along the axis of Vzz holds 0.41 electrons, and the two across it 0.40 each on average. These counts move charge from anions to cations, so they compare only between sites with like neighbours, and to about 0.03 electron. In our tests an imbalance of under 0.2 electron followed the gradient poorly. In a few test crystals an s electron was worth about +3.6 mm/s of shift, and a p electron −0.4."]}, "run_times": {"this_property": ["r²SCAN single point with electric field gradients (11 atoms, 224 k-points): 28 s on 4 vCPUs (Intel Xeon).", "r²SCAN single point (11 atoms, 224 k-points): 41 s on 4 vCPUs (Intel Xeon).", "Together these used 4.6 vCPU-minutes."]}}